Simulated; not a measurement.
{"formula": "Ni0.75Mn0.25TiO3", "space_group": "R-3", "property": "random alloy", "of": {"alloy": "Ni1-xMnxTiO3", "x": 0.25}, "method": {"name": "r²SCAN+U (U = 1.7 eV on Mn, 2.4 eV on Ni and 1.4 eV on Ti) on a special quasirandom cell of 80 atoms, at 0 K and without the entropy of mixing; the gap is HSE06's without spin–orbit coupling, from that cell's highest filled level to its lowest empty one", "program": "The DFT code, and icet 4.0 for the arrangement", "known_error": "In our tests on 44 magnetic insulators of 3d metals, HSE06 missed the measured gap, mostly an edge of absorption, by 0.7 eV on average, and was usually too wide."}, "notes": ["The gap is that of one small arrangement, whose outermost levels may lie on a few atoms, so it can differ in a larger cell.", "In our tests two codes' mixing energies differed by up to 1.3 meV per atom, which here would be 0.03 eV in the interaction parameter.", "r²SCAN+U can choose the wrong magnetic order for an end member, or give one to a crystal that really has none.", "The cell holds only 4 Mn atoms, so it is a rough stand-in for a random alloy.", "The distances are means over each shared site's 6 nearest atoms.", "The formation energy is relative to Mn's fitted energy, Ni's fitted energy, Ti's fitted energy and O₂'s fitted energy.", "Our list of phases has no other structure of this formula, so none was compared."], "values": {"band_gap_eV": 3.23, "mixing_energy_meV_per_atom": 4.4, "interaction_parameter_eV_per_shared_site": 0.117, "formation_energy_eV_per_atom": -2.568, "net_spin_moment_μB_per_atom": 0.0, "mean_sizes_of_spin_moments_in_atomic_spheres_μB": {"Mn": 4.1, "Ni": 1.7}, "density_g_per_cm3": 4.95, "volume_Å3_per_atom": 10.31, "volume_above_vegards_law_percent": 0.0, "mean_nearest_neighbour_distances_Å": {"Ni–O": 2.09, "Mn–O": 2.15}}, "structure": {"cell": {"a": 5.07, "c": 13.902}, "sites": [[{"Ni": 0.75, "Mn": 0.25}, "6c", 0, 0, 0.1473], ["Ti", "6c", 0, 0, 0.3551], ["O", "18f", 0.0192, 0.7041, 0.2539]], "relaxed_in": "r²SCAN+U", "starting_structure": "one between the relaxed NiTiO3 and MnTiO3, both begun in the structure of NiTiO3, which is a measured one from the Crystallography Open Database"}, "ground_state": {"method": "r²SCAN+U", "program": "dft", "energy_above_hull_meV_per_atom": 4}, "notes_on_the_results": {"notes": ["The cell's spins were started in the antiferromagnetic order that was found for NiTiO3. No other start was tried, so a lower state may exist, and a real alloy's spins may be disordered. The mixing energy is taken from each end member's own lowest state, which for MnTiO3 is antiferromagnetic.", "The search for the arrangement kept half of the Mn atoms on the sites of each direction of spin, as a random alloy has them on average.", "The structure is the supercell's average, in NiTiO3's symmetry, and the atoms lie up to 0.11 Å from its sites. A learned potential took the relaxation's first steps, and DFT finished it."]}, "run_times": {"this_property": ["r²SCAN+U single point, 17 runs: from 5 s (10 atoms, 98 k-points, spin-polarised) to 27 s (10 atoms, 7×7×7 k-mesh, spin-polarised) on 4 vCPUs, summing to 2.8 min.", "r²SCAN+U single point, 12 runs (spin-polarised): from 6 s (20 atoms, 64 k-points, light settings) to 13 min (80 atoms, 48 k-points) on 16 vCPUs, summing to 14 min.", "r²SCAN+U relaxation (10 atoms, 98 k-points, spin-polarised, 7 steps): 17 s on 4 vCPUs (Intel Xeon Platinum 8488C).", "r²SCAN+U relaxation, 3 runs (spin-polarised): from 7 s (10 atoms, 98 k-points, 5 steps) to 5.7 min (80 atoms, 3×3×3 k-mesh, 5 steps) on 16 vCPUs, summing to 6.0 min.", "r²SCAN+U single point with band energies, 6 runs (spin-polarised): from 12 s (20 atoms, 256 k-points, bands at 46 k-points) to 8.2 min (80 atoms, 48 k-points, bands at 53 k-points) on 16 vCPUs, summing to 15 min.", "r²SCAN+U single point with band energies, 2 runs (20 atoms, 256 k-points, spin-polarised): 3 s (bands at 31 k-points) and 3 s (bands at 30 k-points) on one H100 GPU.", "The learned potential PET-OMat, first guess at the structure, which DFT may not use (10 atoms): 14 s on 4 vCPUs (AMD EPYC).", "The learned potential PET-OMat, relaxations of the shaken end members, with the choice of their supercell (80 atoms): 33 s on 4 vCPUs (AMD EPYC).", "icet and the learned potential PET-OMat, search for a special quasirandom structure, and its relaxation to start DFT from, 2 runs (80 atoms): 34 to 36 s each on 4 vCPUs (AMD EPYC).", "HSE06 single point with band energies (80 atoms, 8 k-points, bands at 3 k-points, spin-polarised): 11 min on 32 vCPUs (Intel Xeon).", "Together these used 16 vCPU-hours and 6 s of an H100.", "Its runs, timed or not, include those on its pure end members."]}}